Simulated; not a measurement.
{"formula": "MoB", "space_group": "I4_1/amd", "property": "dilute substitutional solute", "of": {"solute": "O", "on_the_site_of": "B"}, "method": {"name": "r²SCAN supercell, relaxed in a fixed cell and corrected for its strain", "program": "dft", "known_error": "In pure non-magnetic metals, plain r²SCAN missed 22 measured heats of solution by 0.13 eV on average and up to 0.5, 32 changes of volume by 0.6 Å³ and up to 3.8, with transition metals' the worst, and 18 bindings with a vacancy by 0.07 eV and up to 0.2, and all three heats at saturation were 0.3 to 0.7 eV too high; no compound was checked."}, "notes": ["One atom of O took the place of one of B in a supercell of 72 atoms that repeats every 9.3 Å, and the atoms were relaxed in the fixed cell.", "No site between the atoms was calculated. Each relaxation kept its starting symmetry, so a lower form with less would have been missed. Zero-point motion and the entropy of vibrations are left out."], "structure": {"origin_choice": 2, "cell": {"a": 3.115, "c": 16.963}, "sites": [["Mo", "8e", 0, 0.25, 0.0718], ["B", "8e", 0, 0.25, 0.2196]], "relaxed_in": "r²SCAN", "starting_structure": "a measured one from the Crystallography Open Database"}, "values": {"replaces": "B", "heat_of_solution_from_its_element_eV": -0.28, "chemical_potential_of_the_replaced_atom_for_that_heat_from_its_element_eV": -1.05, "heat_of_solution_at_saturation_eV": 3.26, "change_of_volume_Å3_per_solute_atom": 2.8}, "ground_state": {"method": "r²SCAN", "program": "dft", "energy_above_hull_meV_per_atom": 0, "magnetic_order": "none"}, "notes_on_the_results": {"notes": ["Its heat of solution on B is −0.28 eV, counted from O₂ molecules, so dissolving it gives off heat. That is for the growth of the host that favours the solute most, with a chemical potential, counted from the element at 0 K, of −1.05 eV for B, in equilibrium with elemental Mo. At saturation the heat on B is 3.26 eV, with chemical potentials, counted from the elements at 0 K, of −3.54 eV for O and −1.05 eV for B, in equilibrium with elemental Mo and solid B₂O₃ from the Materials Project. The higher that is, the less dissolves there. The other elements' sites weren't calculated, and may be cheaper.", "Relaxing moves the nearest atoms: 2 B by 0.10 Å outwards on average. By the cell's stress and the host's bulk modulus, each atom of O would swell the crystal by 2.8 Å³, or 28% of a mean atom's volume. No moment was put on the solute."]}, "run_times": {"this_property": ["Choice of a supercell: 3 s on 16 vCPUs (AMD EPYC).", "r²SCAN single point, 5 runs: from 25 s (8 atoms, 1,800 k-points) to 2.1 min (72 atoms, 200 k-points) on 16 vCPUs (AMD EPYC), summing to 4.3 min.", "r²SCAN relaxation in a fixed cell, 2 runs (72 atoms, 3×3×3 k-mesh): 39 s (4 steps) and 80 s (9 steps) on 16 vCPUs (AMD EPYC).", "Together these used 1.7 vCPU-hours.", "Its runs, timed or not, include those on the perfect crystal, but not any shared ones behind its elements' energies and its competing phases."]}}